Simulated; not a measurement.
{"formula": "Ni14CuZn", "space_group": "Amm2", "property": "magnetocrystalline anisotropy and orbital moments", "method": {"name": "r²SCAN with spin–orbit coupling, in the projected form, by second variation, summed by tetrahedra, without the spins' canting", "program": "dft", "known_error": "On 20 ferromagnetic metals in our tests, given their measured structures and orders, it had the measured easy direction for 16 and the anisotropy constant within a factor of two for 10, but another order can reverse its sign. r²SCAN has no unique form for spins that can tilt. On 60 random magnets with small cells, in the DFT code but with smearing, older PAW data and coarser k-meshes, the spin–orbit part in its multicollinear form, which we trust less, differed from the projected form's by a median of 21%, and had the other sign for 6."}, "notes": ["The anisotropy is for 0 K, and includes the dipolar energy. We haven't tested the orbital moments against measurements.", "An element's sites are numbered as they come in the structure.", "The remaining notes are on the crystal's structure and ground state.", "r²SCAN can give a metal moments that are too large, or that the real one lacks, and can choose the wrong order."], "caution": "Some of these results are doubtful; see the notes after them.", "values": {"anisotropy_constant_MJ_per_m3": 0.02, "anisotropy_energy_meV_per_magnetic_atom": 0.0016, "easy_axis": "c", "hard_axis": "a", "direction_is_clear_of_the_k_point_error": false, "spin_magnetisation_T": 0.64, "orbital_moments_μB": {"spins along c": {"Ni1": 0.054, "Ni2": 0.053, "Ni3": 0.051, "Ni4": 0.054, "Ni5": 0.049, "Ni6": 0.039, "Ni7": 0.05}, "spins along b": {"Ni1": 0.057, "Ni2": 0.056, "Ni3": 0.049, "Ni4": 0.052, "Ni5": 0.047, "Ni6": 0.037, "Ni7": 0.048}}}, "structure": {"cell": {"a": 8.105, "b": 4.933, "c": 8.565}, "sites": [["Ni", "2a", 0, 0, 0], ["Ni", "2a", 0, 0, 0.5001], ["Ni", "4c", 0.2489, 0, 0.1652], ["Ni", "4c", 0.2495, 0, 0.6656], ["Ni", "4d", 0, 0.2502, 0.2491], ["Ni", "4e", 0.5, 0.249, 0.5823], ["Ni", "8f", 0.2467, 0.2497, 0.9166], ["Cu", "2b", 0.5, 0, 0.8331], ["Zn", "2b", 0.5, 0, 0.3327]], "relaxed_in": "r²SCAN", "starting_structure": "a calculated one from the Alexandria database"}, "ground_state": {"method": "r²SCAN", "program": "dft", "energy_above_hull_meV_per_atom": 33, "magnetic_order": "ferromagnetic"}, "notes_on_the_results": {"notes": ["Spin–orbit coupling is added to the collinear state by second variation. In r²SCAN the spin moments within atomic spheres are Ni1 0.81, Ni2 0.82, Ni3 0.75, Ni4 0.77, Ni5 0.80, Ni6 0.57, Ni7 0.74, Zn −0.03 μB.", "The easiest direction comes out as c. Spins along b cost 0.0016 meV per magnetic atom more, and along a, the hardest, 0.0274. The barrier between the first two is K = 0.020 MJ/m³, to within about 0.046 from the k-points and how they are summed. K is too near its error, so which direction is easier isn't settled.", "In meV per magnetic atom, the energy along b less that along c is made of +0.0027 from spin–orbit coupling in second variation with smearing, −0.0007 from removing the smearing and −0.0005 from the dipolar fields between the atoms (without a sample's shape). Half the change in each element's spin–orbit energy is Ni +0.0002, Cu +0.0020, Zn +0.0004. That splits what two elements cause together equally between them, and would add up to the first part if second order were exact.", "Orbital moments are means over a site's atoms, projected on orthogonalised (Löwdin) atomic orbitals, in second variation, and positive where parallel to the atom's spin.", "The anisotropy field 2|K|/M would be 0.080 T and the hardness 0.25, but no field, magnetic hardness or energy product is given as a value, since K's sign isn't settled.", "The dipolar part is summed over the spin density of the run without spin–orbit coupling. It leaves out each atom's field on itself, taking an atom to be all the points that lie nearest to it.", "In its projected form, r²SCAN sees the spin density only along the direction that is being tested, so a tilt of the spins away from that direction has no exchange field. Symmetry lets the spins cant when they lie along some of these directions. The projected form leaves out the energy of that canting, which can exceed the whole anisotropy, and reverse its sign.", "The finest k-mesh has 6,912 points. The directions' energies are summed on it by tetrahedra, which have no smearing but converge more slowly with the k-mesh. The density, the spin and orbital moments and the elements' shares have a Gaussian smearing of 0.1 eV. The PAW data and the cutoff, of 528 eV, are the defaults of the DFT code."]}, "run_times": {"this_property": ["r²SCAN single point (16 atoms, 256 k-points, spin-polarised): 69 s on 8 vCPUs (Intel Xeon).", "NumPy and SciPy, dipolar sum over the spin density: 6 s on 8 vCPUs (Intel Xeon).", "r²SCAN single point with force-theorem magnetic anisotropy, continued from the converged state, 2 runs (16 atoms, 256 k-points, spin-polarised): 9.1 min (2,048-point k-mesh for the non-self-consistent bands) and 23 min (6,912-point k-mesh for the non-self-consistent bands) on 8 vCPUs (Intel Xeon).", "Together these used 4.5 vCPU-hours."]}}